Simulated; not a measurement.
{"formula": "SrSc2Si3O10", "space_group": "P2_1/m", "property": "relaxed structure and formation energy", "method": {"name": "r²SCAN", "program": "dft", "known_error": "On oxides and halides in our tests, it missed measured formation enthalpies by 0.07 eV per atom and volumes by 1% on average. Its competing phases and elements may have used any of our builds. Put on one zero, their energies agreed within 0.13 meV per atom in nine of ten, but about one magnetic run in fifty ended in another state."}, "notes": ["A learned potential took the relaxation's first steps, and DFT finished it. No distortion of lower symmetry was looked for, except any that an order of spins or orbitals brings, so the crystal may be unstable against one.", "The hull is built from a list of measured and predicted phases of these elements, in the same method. Most of those were relaxed by a learned potential and then loosely by DFT, which in a few left the potential's cell as it was.", "In our tests the cohesive energies of 22 transition metals missed by 0.4 eV per atom on average, and a compound carries its elements' errors in proportion.", "A label such as Si1 counts that element's sites, in the structure's order.", "Our list of phases has no other structure of this formula, so none was compared.", "The gap in r²SCAN is typically 20 to 30% too narrow, by our tests."], "values": {"formation_energy_eV_per_atom": -3.389, "energy_above_hull_meV_per_atom": 0, "cohesive_energy_eV_per_atom": 6.66, "band_gap_eV": 5.42, "gap_is_direct": true, "least_direct_gap_eV": 5.42, "density_g_per_cm3": 3.63, "volume_Å3_per_atom": 12.04, "magnetic_order": "none", "dimensions_of_bonding": 3, "is_polar": false, "nearest_neighbours_Å": {"Si–O": 1.61, "Sc–O": 2.06, "Sr–O": 2.54}, "neighbours": {"Sr": "8 O at 2.54 to 2.90 Å", "Sc": "6 O at 2.06 to 2.24 Å", "Si1 and Si2": "4 O at 1.61 to 1.67 Å [SiO₄ tetrahedron, angles 103 to 119°]", "O1 and O2": "1 Si at 1.62 Å, 2 Sc at 2.16 to 2.24 Å and 1 Sr at 2.63 to 2.90 Å", "O3": "1 Si at 1.64 Å and 2 Sc at 2.13 and 2.15 Å", "O4 and O6": "1 Si at 1.61 to 1.62 Å, 1 Sc at 2.06 Å (Si–O–Sc 126 to 131°) and 1 Sr at 2.54 to 2.56 Å", "O5": "2 Si at 1.63 and 1.67 Å (133° apart) and 1 Sr at 2.87 Å"}, "shortest_distances_of_other_pairs_Å": {"Si–Si": 3.03, "Sc–Si": 3.27, "Sr–Si": 3.3, "Sc–Sc": 3.4, "Sr–Sc": 3.71}, "lowest_mixture_of_other_formulas": [{"formula": "SrSc4Si5O17", "space_group": "P2_1/m", "share_of_atoms": 0.844, "formation_energy_eV_per_atom": -3.41, "structure_is_from": "the Materials Project"}, {"formula": "SrSiO3", "space_group": "C2/c", "share_of_atoms": 0.156, "formation_energy_eV_per_atom": -3.271, "structure_is_from": "the Materials Project"}], "energy_above_that_mixture_meV_per_atom": -1}, "structure": {"cell": {"a": 5.24, "b": 11.729, "c": 6.527, "beta": 106.1}, "sites": [["Sr", "2e", 0.2415, 0.25, 0.0029], ["Sc", "4f", 0.1545, 0.6018, 0.6758], ["Si", "2e", 0.4213, 0.25, 0.5288], ["Si", "4f", 0.3034, 0.5524, 0.2006], ["O", "2e", 0.1241, 0.25, 0.3687], ["O", "2e", 0.6509, 0.25, 0.407], ["O", "4f", 0.1167, 0.5389, 0.3632], ["O", "4f", 0.1322, 0.614, 0.9846], ["O", "4f", 0.4481, 0.141, 0.6884], ["O", "4f", 0.4517, 0.0655, 0.1818]], "relaxed_in": "r²SCAN", "before_relaxation": {"source": "a guess, made by putting other elements into another crystal's structure, and relaxing or resizing it with learned potentials", "space_group": "P2_1/m", "cell": {"a": 5.232, "b": 11.765, "c": 6.525, "beta": 106.16}, "sites": [["Sr", "2e", 0.2414, 0.25, 0.0041], ["Sc", "4f", 0.1539, 0.6017, 0.6751], ["Si", "2e", 0.4209, 0.25, 0.5288], ["Si", "4f", 0.3039, 0.5528, 0.2005], ["O", "2e", 0.1225, 0.25, 0.3687], ["O", "2e", 0.6486, 0.25, 0.405], ["O", "4f", 0.1156, 0.5395, 0.3621], ["O", "4f", 0.1334, 0.6144, 0.9843], ["O", "4f", 0.4472, 0.1412, 0.6881], ["O", "4f", 0.4526, 0.0648, 0.182]]}}, "notes_on_the_results": {"notes": ["Through its 8 O, Sr shares edges with 4 Sc and 2 Si, and corners with 6 Si. Through its 6 O, Sc shares edges with 2 Sr and 2 Sc, and corners with 6 Si. Through its 4 O, Si1 shares edges with 2 Sr, and corners with 4 Sc and 2 Si (Si–O–Si 133°). Through its 4 O, Si2 shares corners with 3 Sr, 4 Sc and 1 Si (Si–O–Si 133°).", "The formation energy is relative to fcc Sr (ferromagnetic in r²SCAN, unlike the real metal; the moments lower that metal by about 8 meV per Sr atom), hcp Sc (ferromagnetic in r²SCAN, unlike the real metal; the moments lower that metal by about 40 meV per Sc atom), diamond Si and O₂ molecules.", "The relaxed crystal is itself among the listed phases, one built by analogy with a form of BaSc₂Si₃O₁₀.", "No moments survive from a start with parallel spins.", "The band gap is direct, at the zone-boundary point k = (0, 0, 0.5). Here k is in the reciprocal axes of the conventional cell."]}, "run_times": {"relaxation_and_ground_state": ["The learned potential PET-MAD, first guess at the structure, which DFT may not use (32 atoms): 18 s on 4 vCPUs (AMD EPYC).", "r²SCAN single point, 2 runs (32 atoms): 15 s (96 k-points) and 17 s (24 k-points, spin-polarised) on 16 vCPUs (AMD EPYC).", "r²SCAN relaxation (32 atoms, 24 k-points, 5 steps): 14 s on 16 vCPUs (AMD EPYC).", "r²SCAN single point with band energies, 3 runs (32 atoms, 24 k-points): from 14 s (bands at 27 k-points) to 19 s (bands at 78 k-points) on 16 vCPUs (AMD EPYC), summing to 47 s.", "Together these used 26 vCPU-minutes."]}}